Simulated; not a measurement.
{"material": "amorphous Hf₀.₉Sr₀.₁O₁.₉ on monolayer MoS₂", "family": "amorphous insulators on monolayer channels", "design": {"channel": "MoS2", "host": "Hf", "guest": "Sr", "share": 0.1, "nitrogen": 0}, "what": "one periodic stack of amorphous Hf₀.₉Sr₀.₁O₁.₉ and monolayer MoS₂, with two interfaces", "formula": "Hf34Mo12Sr4H8O76S24", "method": "A stack is periodic, with one perfect trigonal prismatic sheet of 12 formula units between the two faces of a film of the insulator. The film was melted and quenched alone by the learned potential PET-MAD, with every mass set to 25 u, and four hydrogens on each face, which extra anions balance (two H₂O in an oxide). Restraints kept it within 21 Å, the anions apart, and each hydrogen on an anion near its face. That potential, with D3's dispersion, laid the sheet on the film and set the stack's height. Then r²SCAN+rVV10 relaxed its atoms for up to about eight steps at Γ, and r²SCAN at one other k-point lined up the sheet and the film's middle by the potentials at their atoms. The insulator's edges are medians over 6 cells of the glass alone, which PET-MAD quenched and r²SCAN relaxed. They are from PBE0 with 1/ε∞ of exact exchange, in one snapshot of PET-MAD's zero-point and 300 K vibrations. The sheet is cut from the 2H crystal, as r²SCAN+rVV10 relaxes that. Its edges are the free sheet's in HSE06, each moved as spin–orbit coupling moves r²SCAN's. The code is our DFT code, but for the crystal, the spin–orbit shifts and the glass's ε∞, which are VASP's.", "check_against_measurements": {"summary": "This method failed its check, against 20 barriers for holes by photoemission on MoS₂ and WS₂ of one or more layers. A change of insulator was 1.31 eV off (root mean square), where 0.5 was allowed and predicting no change gives 1.28. The values were 1.0 eV off, and the worst, one each of TiO₂ and ZnO, 2.5 eV. Three changes of channel on silica were 0.95 eV off, against 0.57. Six conduction edges by internal photoemission were from 0.4 eV too low to 1.4 eV too high. These figures are from before hydrogen was tethered to the anions in the melt. The channel's gap, which the barrier for electrons subtracts, is unchecked, as are the density, the permittivity and the bonds.", "properties": {}}, "caveats": ["The barriers rest on the dipoles of the film's faces, which the potential and the assumed amount of hydrogen set, and the standard errors leave that out. The potential feels no long-range field, and nothing keeps a film unpolarised. So a stack's barriers are for the film's middle, between faces whose own can differ by 2 eV. An insulator that is grown on a sheet may meet it quite differently, and its screening of the sheet's gap isn't included.", "A stack has a gap if r²SCAN gives it over 0.3 eV at its one k-point. The others are averaged in, and the mean is unsound if they are the majority.", "By our own rule, a cell is partly crystallised if its cations' strongest Bragg peak is over half a perfect crystal's. Glassy ones have 0.15 to 0.4 of it, and some lie between.", "The hybrid's gaps of these glasses can miss those of real films by about 2 eV either way. Silica's is 9.9 eV against a measured 8.9 (Afanas'ev and Stesmans, 2000).", "The quick quench leaves defects in some films, such as molecules of water, or silicon with under four anions."], "against_photoemission": "This very pair wasn't compared. In the check's HfO₂ on multilayer MoS₂, the barrier for holes is 0.19 eV above the median of 2 series of measurements (whose values span 0.2 eV). This design may miss by another amount.", "this_stack": {"electron_barrier_ev": 2.483, "hole_barrier_ev": 1.556, "r2scan_gap_at_one_k_point_ev": 2.138}, "mean_of_all_stacks": {"electron_barrier_ev": 2.773, "hole_barrier_ev": 1.268, "percent_with_a_gap": 100.0}, "partly_crystallised": false, "strongest_bragg_peak_of_the_cations": 0.267, "closest_pair_across_without_hydrogen": {"atoms": "S–O", "angstrom": 3.04}, "hydrogens_on_no_anion": 0, "oxygens_with_two_or_more_hydrogens": 0, "quench_ps": 13.8, "structure_from_learned_potential": {"lattice_angstrom": [[11.0, 0.0, 0.0], [-5.5, 9.526, 0.0], [0.0, 0.0, 27.525]], "sites_fractional": [["Mo", 0.1657, 0.6637, 0.0549], ["S", 0.8333, 0.3315, 0.9981], ["S", 0.8338, 0.3316, 0.111], ["Mo", 0.3334, 0.9993, 0.0549], ["S", 0.0002, 0.6649, 0.9984], ["S", 0.9998, 0.6649, 0.1113], ["Mo", 0.1663, 0.1639, 0.0543], ["S", 0.835, 0.8324, 0.998], ["S", 0.8334, 0.8317, 0.111], ["Mo", 0.334, 0.498, 0.0542], ["S", 0.0001, 0.1646, 0.9979], ["S", 0.0003, 0.1651, 0.1109], ["Mo", 0.5017, 0.8317, 0.0547], ["S", 0.1665, 0.4979, 0.9981], ["S", 0.1661, 0.4967, 0.1108], ["Mo", 0.501, 0.3312, 0.0545], ["S", 0.167, 0.9977, 0.9981], ["S", 0.1666, 0.9987, 0.1113], ["Mo", 0.6681, 0.6648, 0.0541], ["S", 0.334, 0.3308, 0.9979], ["S", 0.3339, 0.3312, 0.1102], ["Mo", 0.834, 0.9984, 0.0545], ["S", 0.5011, 0.6654, 0.9978], ["S", 0.5023, 0.6647, 0.1104], ["Mo", 0.6669, 0.1648, 0.0547], ["S", 0.3334, 0.8314, 0.999], ["S", 0.3338, 0.8317, 0.1109], ["Mo", 0.8334, 0.4979, 0.0547], ["S", 0.5004, 0.1647, 0.9982], ["S", 0.5008, 0.1656, 0.1112], ["Mo", 0.0007, 0.8319, 0.0548], ["S", 0.6676, 0.4977, 0.998], ["S", 0.6671, 0.4987, 0.1109], ["Mo", 0.9996, 0.3306, 0.0544], ["S", 0.6673, 0.9985, 0.9982], ["S", 0.6677, 0.9988, 0.1111], ["O", 0.4413, 0.6639, 0.797], ["O", 0.4286, 0.1596, 0.6889], ["O", 0.4012, 0.1177, 0.5658], ["Hf", 0.6027, 0.6725, 0.4905], ["O", 0.7533, 0.8427, 0.5355], ["O", 0.0009, 0.9316, 0.4156], ["O", 0.8751, 0.2101, 0.7349], ["Hf", 0.3321, 0.3412, 0.2909], ["O", 0.9724, 0.5349, 0.6223], ["O", 0.1961, 0.7239, 0.8117], ["O", 0.7763, 0.4552, 0.5547], ["Hf", 0.4483, 0.6111, 0.3668], ["O", 0.2163, 0.9469, 0.7533], ["O", 0.9361, 0.9281, 0.3256], ["O", 0.4764, 0.805, 0.3873], ["O", 0.7675, 0.5582, 0.6997], ["Hf", 0.7242, 0.0163, 0.5545], ["Hf", 0.8116, 0.7789, 0.3714], ["Sr", 0.6572, 0.3035, 0.3394], ["Hf", 0.0678, 0.2733, 0.7542], ["O", 0.3134, 0.7957, 0.3142], ["O", 0.0496, 0.7335, 0.5366], ["O", 0.1858, 0.5733, 0.5283], ["O", 0.1515, 0.7112, 0.4439], ["Hf", 0.1204, 0.5055, 0.6601], ["O", 0.4209, 0.9225, 0.8845], ["O", 0.079, 0.127, 0.7924], ["O", 0.6537, 0.1078, 0.4001], ["O", 0.6909, 0.1461, 0.5962], ["O", 0.6294, 0.673, 0.3373], ["Sr", 0.6286, 0.8938, 0.7625], ["O", 0.063, 0.3279, 0.4529], ["Hf", 0.2563, 0.655, 0.2602], ["Hf", 0.9162, 0.8165, 0.5557], ["O", 0.3504, 0.6441, 0.2021], ["Hf", 0.3872, 0.3396, 0.4348], ["O", 0.2548, 0.8405, 0.2305], ["O", 0.3752, 0.5382, 0.4444], ["O", 0.3273, 0.5423, 0.3028], ["O", 0.7981, 0.6845, 0.6111], ["Hf", 0.0072, 0.7765, 0.4541], ["O", 0.5337, 0.3847, 0.2806], ["O", 0.6979, 0.7961, 0.4265], ["Hf", 0.1186, 0.0603, 0.3537], ["O", 0.8222, 0.0192, 0.6319], ["O", 0.2595, 0.2604, 0.4979], ["O", 0.8556, 0.0759, 0.4432], ["Hf", 0.3274, 0.9834, 0.2905], ["O", 0.3774, 0.9319, 0.6395], ["Hf", 0.7135, 0.461, 0.4843], ["O", 0.9445, 0.7768, 0.7885], ["O", 0.7182, 0.3045, 0.6638], ["Hf", 0.0482, 0.1554, 0.6108], ["O", 0.2168, 0.4445, 0.7117], ["Hf", 0.3098, 0.9224, 0.8295], ["O", 0.9946, 0.8215, 0.6893], ["Hf", 0.0926, 0.41, 0.3363], ["O", 0.9098, 0.3329, 0.3684], ["O", 0.2246, 0.9387, 0.3594], ["O", 0.4729, 0.0009, 0.7828], ["O", 0.253, 0.2807, 0.6021], ["Hf", 0.9472, 0.6639, 0.7306], ["O", 0.6662, 0.0925, 0.4946], ["Sr", 0.3731, 0.3458, 0.6809], ["Hf", 0.815, 0.8388, 0.6617], ["O", 0.1294, 0.4251, 0.8014], ["O", 0.2124, 0.5755, 0.3824], ["Hf", 0.4024, 0.3024, 0.5538], ["O", 0.4385, 0.2082, 0.3994], ["O", 0.1126, 0.1524, 0.6949], ["O", 0.9254, 0.4543, 0.4808], ["Hf", 0.2449, 0.6099, 0.7705], ["Hf", 0.4661, 0.7996, 0.6491], ["O", 0.258, 0.1263, 0.2934], ["Hf", 0.0565, 0.9888, 0.7421], ["O", 0.5983, 0.0113, 0.6897], ["O", 0.072, 0.5816, 0.7203], ["Hf", 0.8534, 0.264, 0.436], ["O", 0.5182, 0.7978, 0.4902], ["O", 0.0516, 0.95, 0.503], ["O", 0.5176, 0.0999, 0.2935], ["O", 0.3663, 0.7696, 0.7183], ["Hf", 0.7508, 0.4818, 0.6297], ["O", 0.8479, 0.9184, 0.7286], ["O", 0.9586, 0.135, 0.5437], ["Hf", 0.5262, 0.145, 0.4468], ["Hf", 0.2927, 0.8083, 0.3892], ["O", 0.5449, 0.8687, 0.5833], ["O", 0.0017, 0.9534, 0.6094], ["Hf", 0.1874, 0.5292, 0.4589], ["O", 0.3972, 0.94, 0.4465], ["O", 0.2964, 0.3726, 0.2229], ["O", 0.1259, 0.2519, 0.3224], ["O", 0.3918, 0.4056, 0.3634], ["O", 0.0003, 0.3015, 0.6387], ["O", 0.889, 0.6644, 0.3976], ["O", 0.5127, 0.2864, 0.4916], ["O", 0.2904, 0.6293, 0.6256], ["O", 0.1843, 0.9864, 0.8549], ["O", 0.7113, 0.337, 0.4312], ["O", 0.5401, 0.3568, 0.6162], ["Hf", 0.3849, 0.9753, 0.717], ["O", 0.0704, 0.5, 0.2783], ["Hf", 0.5154, 0.146, 0.6248], ["O", 0.5937, 0.5152, 0.4409], ["Hf", 0.0492, 0.1175, 0.4712], ["O", 0.1792, 0.1894, 0.4121], ["Hf", 0.629, 0.9348, 0.4371], ["Hf", 0.9944, 0.5385, 0.5483], ["O", 0.5341, 0.5086, 0.5349], ["O", 0.6084, 0.7492, 0.6733], ["O", 0.8196, 0.6781, 0.4919], ["Hf", 0.7878, 0.1699, 0.669], ["Sr", 0.3381, 0.8481, 0.5395], ["H", 0.2695, 0.3141, 0.1945], ["H", 0.5582, 0.3861, 0.247], ["H", 0.3506, 0.5558, 0.1997], ["H", 0.2608, 0.8568, 0.1959], ["H", 0.4394, 0.6214, 0.8277], ["H", 0.4123, 0.9155, 0.9192], ["H", 0.9996, 0.7945, 0.8178], ["H", 0.1566, 0.0526, 0.8441]]}, "structure_after_r2scan": {"lattice_angstrom": [[11.0, 0.0, 0.0], [-5.5, 9.526, 0.0], [0.0, 0.0, 27.525]], "sites_fractional": [["Mo", 0.1758, 0.6411, 0.0567], ["S", 0.8423, 0.3079, 0.9998], ["S", 0.8431, 0.308, 0.1133], ["Mo", 0.3428, 0.9756, 0.0563], ["S", 0.0095, 0.6412, 0.9999], ["S", 0.0096, 0.6415, 0.1134], ["Mo", 0.1757, 0.141, 0.0561], ["S", 0.843, 0.8082, 0.9998], ["S", 0.843, 0.8081, 0.1132], ["Mo", 0.3428, 0.4752, 0.0565], ["S", 0.0089, 0.141, 0.9995], ["S", 0.0098, 0.1417, 0.1131], ["Mo", 0.5099, 0.8082, 0.0569], ["S", 0.1762, 0.4751, 0.9997], ["S", 0.1751, 0.4738, 0.113], ["Mo", 0.5098, 0.3081, 0.0565], ["S", 0.176, 0.9744, 0.9993], ["S", 0.1762, 0.9752, 0.1131], ["Mo", 0.6762, 0.6414, 0.0565], ["S", 0.3431, 0.3085, 0.9997], ["S", 0.3422, 0.3075, 0.1127], ["Mo", 0.8427, 0.9747, 0.0566], ["S", 0.5096, 0.6419, 0.9999], ["S", 0.5101, 0.6413, 0.1133], ["Mo", 0.6759, 0.1412, 0.0567], ["S", 0.3429, 0.8077, 0.0003], ["S", 0.3427, 0.8092, 0.113], ["Mo", 0.8429, 0.4747, 0.0567], ["S", 0.51, 0.1419, 0.9997], ["S", 0.5092, 0.1414, 0.1134], ["Mo", 0.0098, 0.8082, 0.0565], ["S", 0.6764, 0.4748, 0.9998], ["S", 0.6761, 0.4748, 0.1134], ["Mo", 0.0094, 0.3079, 0.0562], ["S", 0.6759, 0.9746, 1.0], ["S", 0.6764, 0.9749, 0.1135], ["O", 0.4372, 0.6669, 0.7954], ["O", 0.4228, 0.164, 0.689], ["O", 0.3828, 0.1228, 0.5662], ["Hf", 0.5975, 0.686, 0.4878], ["O", 0.7504, 0.8438, 0.537], ["O", 0.9868, 0.9324, 0.4137], ["O", 0.8895, 0.2458, 0.7247], ["Hf", 0.3364, 0.3533, 0.2952], ["O", 0.9691, 0.5439, 0.624], ["O", 0.1852, 0.7233, 0.8126], ["O", 0.7865, 0.4676, 0.5522], ["Hf", 0.4698, 0.6332, 0.3731], ["O", 0.1946, 0.9348, 0.7515], ["O", 0.9396, 0.9177, 0.3206], ["O", 0.4868, 0.8277, 0.3826], ["O", 0.7664, 0.5539, 0.6984], ["Hf", 0.6915, 0.9982, 0.5482], ["Hf", 0.8146, 0.7788, 0.3683], ["Sr", 0.6794, 0.3112, 0.3349], ["Hf", 0.0583, 0.2733, 0.7583], ["O", 0.3138, 0.8064, 0.3152], ["O", 0.0395, 0.7314, 0.5341], ["O", 0.2056, 0.6087, 0.5299], ["O", 0.1572, 0.7283, 0.4457], ["Hf", 0.1032, 0.4945, 0.6634], ["O", 0.3938, 0.9333, 0.8855], ["O", 0.025, 0.1095, 0.799], ["O", 0.6675, 0.1354, 0.3959], ["O", 0.6638, 0.132, 0.591], ["O", 0.6321, 0.6676, 0.3351], ["Sr", 0.6148, 0.8959, 0.7612], ["O", 0.0886, 0.3428, 0.4331], ["Hf", 0.2577, 0.6543, 0.2659], ["Hf", 0.9142, 0.8187, 0.5549], ["O", 0.3366, 0.6452, 0.2028], ["Hf", 0.3842, 0.3429, 0.434], ["O", 0.259, 0.8429, 0.2308], ["O", 0.3917, 0.5776, 0.4532], ["O", 0.3448, 0.5609, 0.3059], ["O", 0.7983, 0.6925, 0.6109], ["Hf", 0.004, 0.7813, 0.4524], ["O", 0.537, 0.3946, 0.2869], ["O", 0.6828, 0.7939, 0.4206], ["Hf", 0.1179, 0.0602, 0.3495], ["O", 0.8147, 0.0266, 0.6234], ["O", 0.2533, 0.2764, 0.4965], ["O", 0.8637, 0.085, 0.4347], ["Hf", 0.3316, 0.9911, 0.2884], ["O", 0.3665, 0.9341, 0.6389], ["Hf", 0.6906, 0.4716, 0.4896], ["O", 0.9159, 0.7696, 0.7871], ["O", 0.7095, 0.303, 0.6565], ["Hf", 0.0319, 0.1624, 0.5966], ["O", 0.2074, 0.4462, 0.7142], ["Hf", 0.288, 0.9232, 0.8271], ["O", 0.9766, 0.8309, 0.6898], ["Hf", 0.106, 0.415, 0.348], ["O", 0.9144, 0.354, 0.3695], ["O", 0.2278, 0.9492, 0.3586], ["O", 0.4553, 0.0046, 0.7826], ["O", 0.2403, 0.2818, 0.601], ["Hf", 0.9437, 0.6723, 0.7289], ["O", 0.6849, 0.1166, 0.4882], ["Sr", 0.3591, 0.3453, 0.6816], ["Hf", 0.8094, 0.8528, 0.6583], ["O", 0.1314, 0.4303, 0.8045], ["O", 0.2299, 0.6001, 0.3866], ["Hf", 0.3914, 0.3077, 0.5536], ["O", 0.4682, 0.2434, 0.3953], ["O", 0.126, 0.1669, 0.7097], ["O", 0.9717, 0.4416, 0.487], ["Hf", 0.2374, 0.6118, 0.771], ["Hf", 0.4489, 0.7964, 0.6481], ["O", 0.2657, 0.1383, 0.2933], ["Hf", 0.0367, 0.9888, 0.7482], ["O", 0.592, 0.0176, 0.6881], ["O", 0.0701, 0.5913, 0.7213], ["Hf", 0.8677, 0.2775, 0.4374], ["O", 0.5551, 0.849, 0.491], ["O", 0.0533, 0.955, 0.5008], ["O", 0.5212, 0.1053, 0.2921], ["O", 0.3636, 0.777, 0.7191], ["Hf", 0.7482, 0.4881, 0.6282], ["O", 0.839, 0.9418, 0.7234], ["O", 0.9585, 0.1467, 0.5311], ["Hf", 0.5416, 0.1674, 0.4437], ["Hf", 0.2986, 0.8229, 0.3891], ["O", 0.5171, 0.857, 0.5807], ["O", 0.9978, 0.9655, 0.6057], ["Hf", 0.1874, 0.5425, 0.4611], ["O", 0.4115, 0.9617, 0.4438], ["O", 0.3048, 0.3857, 0.2267], ["O", 0.1256, 0.2512, 0.3253], ["O", 0.3635, 0.4196, 0.3699], ["O", 0.9899, 0.3045, 0.6285], ["O", 0.8956, 0.6693, 0.3946], ["O", 0.4971, 0.2852, 0.4905], ["O", 0.2733, 0.6187, 0.6302], ["O", 0.1547, 0.9802, 0.8506], ["O", 0.734, 0.362, 0.443], ["O", 0.5343, 0.3642, 0.6135], ["Hf", 0.3707, 0.9765, 0.7164], ["O", 0.0786, 0.4998, 0.288], ["Hf", 0.5049, 0.1503, 0.6242], ["O", 0.5863, 0.5256, 0.4374], ["Hf", 0.0506, 0.1167, 0.4654], ["O", 0.1963, 0.1699, 0.4121], ["Hf", 0.6421, 0.9585, 0.43], ["Hf", 0.0052, 0.544, 0.5511], ["O", 0.5427, 0.5156, 0.5315], ["O", 0.6028, 0.7589, 0.6698], ["O", 0.8143, 0.6874, 0.4888], ["Hf", 0.7785, 0.1688, 0.6636], ["Sr", 0.3211, 0.8705, 0.5376], ["H", 0.2804, 0.3203, 0.2003], ["H", 0.5788, 0.443, 0.257], ["H", 0.3399, 0.5584, 0.201], ["H", 0.2815, 0.8522, 0.1966], ["H", 0.4431, 0.6207, 0.8242], ["H", 0.3682, 0.8965, 0.9178], ["H", 0.9621, 0.7806, 0.818], ["H", 0.116, 0.0415, 0.8491]]}, "definitions": "The barrier for holes is the channel's valence edge less the insulator's, and that for electrons is the insulator's conduction edge less the channel's. By our own rule, the glass's valence edge passes over one filled level for every 20 anions, which in oxides usually puts it 0.2 to 0.7 eV under the highest, and with nitrogen can put it further. Its conduction edge passes over up to as many empty levels that are spread over fewer than ten atoms.", "run_times": ["r²SCAN and HSE06 on the channel in our DFT code, 2 runs (3 to 12 atoms): 8 to 30 s each on 16 vCPUs (AMD EPYC, Intel Xeon).", "melt, quench and vibrations of the glass with PET-MAD, 6 runs (99 atoms): 795 to 2,281 s each on 4 vCPUs (AMD EPYC, Intel Xeon).", "r²SCAN relaxation of the glass in our DFT code, 6 runs (99 atoms): 167 to 501 s each on 16 vCPUs (AMD EPYC, Intel Xeon).", "levels of the glass in our DFT code, once with HSE06 and twice with dielectric-dependent PBE0, 6 runs (99 atoms): 521 to 1,054 s each on 16 vCPUs (AMD EPYC).", "melt and quench of the film with PET-MAD, 16 runs (122 atoms): 1,901 to 2,333 s each on 4 vCPUs (AMD EPYC).", "relaxation of the sheet on the film with PET-MAD and D3, 16 runs (158 atoms): 383 to 559 s each on 4 vCPUs (AMD EPYC).", "r²SCAN+rVV10 relaxation of the stack in our DFT code, 15 runs (158 atoms): 84 to 326 s each on 16 vCPUs (AMD EPYC, Intel Xeon).", "r²SCAN+rVV10 relaxation of the stack in our DFT code, with no result as it stopped with an error, 2 runs: 316 to 386 s each on 16 vCPUs (AMD EPYC, Intel Xeon)."]}